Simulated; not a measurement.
{"material": "amorphous Ga₂₈Te₆₆Se₆", "nominal_atomic_percent": {"Ga": 28.0, "Se": 6.0, "Te": 66.0}, "how_its_cells_were_made": "A learned potential (a NEP) cooled 6 melts of about 100 atoms (starting temperature 1200 K) at 0.7 K/ps, under 0.3 GPa, and another, PET-MAD, annealed them. VASP, in r²SCAN+rVV10 without spin, then relaxed each glass's atoms and volume at 0 K. The melts were cooled under a load, which was chosen to bring six trial glasses near their measured densities. So fast a quench leaves more disorder than a real glass has, and the composition may really crystallise or unmix.", "cell": "Number 6 of 6. One cell's values scatter about the glass's.", "atoms_in_the_cell": {"Ga": 28, "Se": 6, "Te": 66}, "structure": {"method": "A learned potential's quench, last relaxed in r²SCAN+rVV10 by our DFT code.", "cubic_cell_side_angstrom": 14.968, "positions_angstrom": {"Ga": [[9.06, 0.96, 3.75], [4.43, 5.75, 1.17], [13.29, 6.63, 6.96], [1.62, 4.26, 2.32], [4.54, 8.42, 4.52], [14.24, 3.16, 8.23], [6.18, 2.63, 9.1], [12.94, 9.26, 9.75], [9.73, 1.87, 14.79], [5.62, 9.07, 8.4], [7.11, 11.71, 13.16], [0.17, 6.08, 10.65], [2.44, 12.09, 3.11], [3.3, 11.27, 7.22], [14.05, 5.66, 3.37], [11.29, 9.31, 4.74], [7.05, 4.43, 13.68], [2.57, 3.01, 9.84], [3.54, 10.88, 11.56], [12.92, 4.36, 0.16], [1.97, 12.66, 14.66], [5.36, 9.92, 1.59], [7.65, 7.73, 2.16], [12.1, 12.31, 7.08], [9.7, 8.06, 7.12], [2.16, 0.84, 1.51], [12.28, 0.92, 5.24], [5.74, 13.24, 9.89]], "Se": [[2.93, 2.45, 3.06], [5.12, 12.64, 12.16], [11.25, 1.75, 3.26], [14.17, 3.57, 2.09], [4.58, 1.8, 10.7], [10.31, 7.11, 4.91]], "Te": [[2.42, 5.05, 11.43], [7.73, 1.94, 12.99], [5.32, 4.63, 7.65], [5.88, 7.74, 0.16], [10.33, 4.13, 1.09], [11.77, 3.27, 9.08], [6.07, 13.57, 4.08], [4.59, 14.88, 6.12], [2.0, 12.84, 5.55], [2.5, 1.74, 14.02], [6.8, 9.6, 3.9], [8.09, 0.46, 1.31], [1.42, 5.79, 4.5], [2.05, 5.75, 0.26], [14.25, 2.66, 5.63], [1.38, 14.48, 12.86], [5.54, 3.47, 0.58], [8.23, 13.99, 9.92], [0.1, 12.34, 1.69], [12.39, 13.32, 4.73], [13.27, 6.81, 14.4], [11.28, 11.03, 10.9], [14.93, 8.61, 11.23], [13.82, 7.81, 2.0], [13.54, 2.87, 13.09], [10.05, 8.18, 1.17], [12.79, 5.01, 11.45], [2.07, 11.83, 9.53], [14.1, 10.63, 7.68], [8.77, 9.78, 9.88], [9.96, 10.68, 6.67], [9.03, 13.38, 12.61], [8.78, 13.52, 4.74], [13.6, 12.2, 12.41], [4.73, 5.8, 3.87], [4.81, 8.66, 10.89], [7.22, 7.39, 7.22], [8.6, 5.28, 10.36], [10.31, 13.49, 0.58], [10.55, 10.55, 2.61], [3.36, 8.6, 6.91], [7.45, 5.45, 3.39], [12.39, 11.29, 14.7], [7.02, 0.82, 7.21], [6.08, 5.34, 11.42], [7.87, 2.71, 5.36], [7.54, 9.19, 12.27], [5.89, 11.61, 7.72], [3.76, 13.69, 1.43], [3.45, 14.5, 9.54], [0.43, 1.51, 9.8], [2.37, 10.26, 13.79], [3.13, 3.06, 7.26], [10.55, 9.45, 13.31], [0.44, 5.6, 8.05], [10.74, 1.08, 7.44], [11.55, 7.2, 8.82], [13.85, 8.88, 5.49], [12.25, 4.89, 5.25], [2.94, 9.52, 2.61], [9.39, 5.68, 13.94], [11.78, 0.53, 14.0], [6.97, 11.71, 0.75], [14.68, 0.07, 2.08], [12.1, 14.12, 8.94], [8.6, 2.38, 10.39]]}}, "density": {"method": "The volume that VASP's r²SCAN+rVV10 gave after the learned potential's quench.", "known_error": "It was about 4% under the measured density in 32 chalcogenide glasses and films.", "g_per_cm3": 5.37}, "thermal_conductivity": {"method": "Calculated by the harmonic theory of Allen and Feldman, in r²SCAN+rVV10 without spin, by our plane-wave PAW DFT code. That relaxed the cell's atoms again at its volume, to 0.003 eV/Å, and found its force constants by perturbation theory, at 420 eV and Γ. They were interpolated to 4×4×4 wavevectors. The long-ranged forces of the Born charges are left out in this cell, where the filled and empty levels at that k-point, which may be a defect's, lie within 0.5 eV, and the levels there are smeared by 0.05 eV. A mode's diffusivity sums its couplings to the others by the heat flux, and we gave that sum's delta function a Gaussian's standard deviation of 0.32 meV, which is four spacings of the lower half of the modes. The modes have Bose–Einstein statistics, and the structure is frozen at every temperature. Anharmonicity, the long free paths of sound waves, any electrons' heat and a film's interfaces are left out.", "known_error": "It usually reads low, and it failed its check on changes. For about 35 chalcogenide glasses and films at room temperature, it gave a median of about 0.75 of the measured value, and 0.6 to 1.15 for eight in ten. Most bulk selenides read about 0.7, as did Ge₂Sb₂Te₅, the best-measured film, while one laboratory's films and two Te-rich glasses mostly read high. It followed the changes among bulk Ge–Ga–Se glasses, but among like tellurides it did worse than assuming none. Other temperatures are unchecked, and many such glasses soften or crystallise below 600 K.", "at_300_k_w_per_m_k": 0.127, "along_x_y_and_z_at_300_k_w_per_m_k": [0.108, 0.126, 0.146], "by_temperature_w_per_m_k": {"100 K": 0.119, "150 K": 0.124, "200 K": 0.125, "250 K": 0.126, "300 K": 0.127, "400 K": 0.127, "500 K": 0.128, "600 K": 0.128}}, "run_times": ["r²SCAN+rVV10 relaxation, perturbation theory and Allen–Feldman sums in our DFT code (100 atoms): 4,499 s on 16 vCPUs (AMD EPYC)."]}